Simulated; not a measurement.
{"material": "amorphous SiO₂/largely crystalline HfO₂ with an oxide layer of 75% Al and 25% Gd", "family": "dipole layers between amorphous silica and largely crystalline hafnia", "design": {"dopant": "Al", "codopant": "Gd", "share": 25}, "added_cations_1e14_per_cm2": {"Al": 5.44, "Gd": 1.81}, "method": "Learned potentials made this structure. NEP89 quenched the two films, and PET-MAD relaxed them, and then, with every mass set to 25 u, melted the middle of the stack at 5000 K, held it at 3200 K for 4.5 ps, cooled it to 1400 K in 9 ps and then to 100 K, and relaxed it. r²SCAN in VASP at 420 eV (PAW, Γ point, dipole correction) then relaxed it for up to 12 steps, towards 0.12 eV/Å. Atoms tagged 0 stayed where the potentials put them, and those tagged 2 moved as one body. A threshold shift is the vacuum step of a blank, which is the same stack with a layer of HfO₂, less this stack's. The learned potential is poor for open 4f shells, so it melted Y in place of Gd, and only the DFT relaxation tells the two apart. There Gd is trivalent, with its 4f electrons held in the core, so their levels are left out of the gap. Our DFT code has no PAW file of Eu, Gd or Yb with 4f in the core, so VASP calculated these cells. The undoped ones are our DFT code's.", "check_against_measurements": "This method missed its check: for six elements, differences between mean shifts were 0.32 V off, where 0.25 was allowed and predicting no change gives 0.44. That supports a large change's direction, and not its size. The other quantities are unchecked. Measured with Al alone, in other stacks: +40 mV for each 10¹⁴/cm² (Suarez-Segovia et al., IEEE Electron Device Letters), and +0.12 V for 0.56 nm of its oxide (Zheng et al., IEEE Transactions on Electron Devices, 2022). Measured with Gd alone, in other stacks: about −0.35 V from a cap of unknown dose, though +0.11 V without the gate's silicon overlayer (Caraveo-Frescas et al., Applied Physics Letters, 2012).", "limits": "There is no silicon channel, gate metal or fixed charge, and the layer was put at the interface by hand. The potentials have no explicit long-range electrostatics. PET-MAD's energies favour large dipoles more than r²SCAN's do, so it probably exaggerates differences between layers. The slab's free faces can set its gap. The melt's height is fixed by an assumed volume for each oxide, which the added thickness mostly repeats.", "note": "This is one small glass. Its step scatters from glass to glass by 0.6 to 1.2 V, depending on the layer, so only the mean of many is a prediction. A state's shares are of its weight inside VASP's PAW spheres, and another division would give other shares.", "zero_of_the_shifts": "The blank only adds HfO₂ to HfO₂, which should shift nothing, yet its vacuum step lies 0.26 ± 0.05 V from that of the stack with no layer, for an unknown cause. So the zero of these shifts is unsure by about that much, and those from the blank were mostly more negative than the measured ones. This layer's mean shift is negative from the blank and positive from the stack with no layer, so the calculation doesn't show which way it moves a threshold.", "threshold_shift_of_all_cells_V": {"mean": -0.094, "standard_error": 0.076, "cells": 127, "mean_from_the_stack_with_no_layer": 0.171}, "r2SCAN": {"vacuum_step_hafnia_less_silica_eV": -1.243, "slab_gap_eV": 3.804, "highest_filled_state_shares": {"Si": 0.0, "O": 0.95, "Hf": 0.04, "Al": 0.0, "Gd": 0.0}, "lowest_empty_state_shares": {"Si": 0.0, "O": 0.15, "Hf": 0.8, "Al": 0.04, "Gd": 0.0}, "threshold_shift_V": -0.024, "largest_force_left_eV_per_angstrom": 0.136, "dopants": {"Al": {"effective_coordination_number": 4.06, "oxygen_bond_angstrom": 1.796, "share_of_its_oxygens_on_Si": 0.18, "share_of_its_oxygens_on_Hf": 0.77}, "Gd": {"effective_coordination_number": 4.88, "oxygen_bond_angstrom": 2.239, "share_of_its_oxygens_on_Si": 0.36, "share_of_its_oxygens_on_Hf": 0.64}}, "Si_O_Si_bridges": 43, "oxygens_on_one_Si": 10, "O_O_bonds": 0}, "structure_from_the_learned_potentials": {"cell_angstrom": [10.5, 10.5, 29.0], "elements": "Si O Si O O O O O O Si O O Si O O O Si O O O Si O O O Si O O O O O Si O Si Si Si Si Si Si O O O O O Si Si O O O Si O O Si O Si Si O O Si O Si O O O O Si O O O O O Si O O O O Hf O O O O Hf O O Hf O Hf Hf O O O O O Hf O Hf O Hf O Hf Hf Hf O Hf O Hf O Hf O Hf O O Hf O O Hf O Hf O O O O O O Hf Hf Hf Hf O O O O Hf O O O O O O O O O Hf O O O O O Al O Al Al Gd O O O Al O O O Al O O Al Gd", "tags": "11010110011110111000000011111010111100011100100100101001100110111001000112222112122212121111211211121212221122211211221112111221122222221111221211111111111111111111", "positions_angstrom": [[1.85, 5.134, 13.591], [8.433, 2.424, 13.242], [9.562, 9.841, 6.679], [9.766, 4.265, 11.703], [8.583, 8.67, 6.071], [1.217, 1.36, 12.052], [2.314, 9.792, 13.303], [3.155, 3.699, 8.234], [9.185, 4.072, 5.974], [3.946, 5.76, 11.646], [4.99, 9.558, 12.205], [2.547, 10.202, 10.569], [7.949, 7.748, 9.764], [2.905, 9.26, 7.967], [4.264, 8.351, 9.935], [5.717, 3.307, 10.087], [2.802, 8.956, 9.557], [1.441, 1.63, 7.67], [7.373, 2.01, 6.154], [2.531, 6.176, 7.684], [7.741, 3.559, 6.605], [5.068, 5.57, 7.964], [2.299, 7.861, 5.744], [6.284, 1.317, 8.425], [1.641, 10.305, 11.935], [1.415, 3.023, 10.02], [9.387, 8.48, 9.779], [3.567, 2.368, 11.352], [7.874, 0.034, 12.418], [8.574, 0.166, 7.696], [7.788, 9.61, 13.767], [7.752, 3.458, 8.261], [5.31, 8.398, 11.177], [6.937, 2.523, 9.339], [5.023, 3.012, 11.534], [7.603, 1.604, 12.137], [7.122, 0.737, 7.169], [2.515, 6.272, 6.066], [0.587, 4.054, 7.69], [0.325, 9.397, 11.713], [6.014, 2.063, 12.392], [3.527, 5.509, 10.118], [2.121, 0.061, 5.766], [1.067, 1.28, 6.101], [9.116, 5.692, 11.41], [4.037, 5.784, 5.59], [10.129, 0.573, 5.766], [1.549, 7.95, 9.87], [3.575, 5.255, 8.518], [0.416, 9.106, 7.191], [4.784, 4.478, 12.277], [7.108, 8.424, 6.77], [2.643, 6.137, 12.539], [5.492, 5.781, 6.404], [1.964, 9.177, 6.641], [8.089, 5.651, 12.708], [6.848, 8.406, 10.735], [1.657, 3.068, 8.406], [7.347, 8.009, 8.33], [1.97, 2.676, 11.512], [8.208, 6.17, 10.131], [6.373, 9.893, 6.611], [5.101, 6.89, 11.872], [1.873, 3.73, 12.759], [0.165, 8.149, 10.712], [0.985, 2.749, 5.392], [1.237, 5.369, 5.518], [7.865, 1.947, 10.552], [6.233, 7.219, 6.138], [6.572, 4.59, 6.077], [0.334, 4.105, 6.089], [10.302, 6.809, 11.532], [1.649, 3.938, 16.908], [2.373, 8.186, 21.788], [0.61, 3.253, 23.603], [4.122, 7.073, 22.074], [5.868, 5.666, 21.589], [9.761, 0.544, 17.137], [3.647, 8.643, 17.029], [7.626, 0.446, 23.54], [1.745, 8.52, 18.038], [4.118, 3.257, 23.601], [0.616, 0.444, 23.546], [4.116, 1.822, 22.076], [7.789, 1.902, 19.921], [0.622, 7.07, 22.081], [9.028, 4.07, 19.63], [7.614, 3.256, 23.599], [9.666, 2.703, 18.34], [1.332, 9.171, 16.041], [0.661, 1.676, 20.042], [10.277, 7.439, 17.612], [9.364, 4.406, 23.176], [4.124, 1.864, 19.925], [5.959, 2.497, 19.059], [2.36, 0.409, 21.591], [9.48, 0.719, 19.208], [4.75, 4.204, 18.502], [0.531, 2.194, 16.763], [2.364, 4.405, 23.176], [0.298, 5.439, 17.302], [5.866, 2.937, 21.781], [9.373, 7.952, 19.384], [4.114, 5.697, 23.542], [0.612, 1.819, 22.074], [4.128, 8.505, 23.603], [5.769, 6.043, 19.368], [0.566, 9.765, 19.081], [5.867, 4.407, 23.17], [7.622, 8.506, 23.601], [5.872, 8.189, 21.779], [3.628, 7.124, 15.783], [5.474, 0.434, 18.018], [9.365, 5.666, 21.595], [3.692, 4.247, 16.745], [2.14, 1.347, 17.618], [9.375, 9.658, 23.172], [9.376, 8.187, 21.787], [0.897, 7.331, 19.97], [2.217, 6.425, 17.756], [5.745, 7.821, 18.545], [0.627, 8.502, 23.608], [3.875, 6.485, 19.945], [2.442, 0.812, 19.483], [9.169, 4.185, 13.736], [7.617, 1.822, 22.07], [5.875, 9.655, 23.171], [0.551, 4.946, 19.232], [7.799, 6.836, 19.943], [5.869, 0.413, 21.589], [7.613, 5.698, 23.548], [7.622, 7.072, 22.075], [4.119, 0.446, 23.544], [2.363, 2.934, 21.791], [9.37, 0.412, 21.584], [2.358, 5.661, 21.593], [8.827, 5.053, 17.769], [6.899, 2.744, 17.196], [3.238, 9.474, 19.232], [0.362, 5.358, 14.156], [0.616, 5.694, 23.553], [2.373, 9.655, 23.176], [7.378, 8.088, 13.552], [9.364, 2.94, 21.782], [4.72, 7.877, 14.405], [9.687, 3.499, 15.784], [4.947, 5.862, 16.336], [2.119, 5.993, 19.731], [0.882, 0.99, 15.142], [10.295, 10.122, 15.749], [8.09, 3.912, 16.552], [6.414, 6.3, 13.917], [7.595, 4.757, 15.072], [8.399, 9.56, 19.154], [3.98, 0.078, 15.069], [4.9, 9.581, 13.923], [7.048, 4.284, 19.543], [6.47, 10.252, 14.562], [2.784, 5.376, 14.956], [2.265, 10.391, 14.943], [9.099, 9.686, 14.67], [4.352, 2.858, 15.722], [4.801, 9.272, 18.309], [5.67, 1.225, 15.993]]}, "structure_after_r2SCAN": {"cell_angstrom": [10.5, 10.5, 29.0], "elements": "Si O Si O O O O O O Si O O Si O O O Si O O O Si O O O Si O O O O O Si O Si Si Si Si Si Si O O O O O Si Si O O O Si O O Si O Si Si O O Si O Si O O O O Si O O O O O Si O O O O Hf O O O O Hf O O Hf O Hf Hf O O O O O Hf O Hf O Hf O Hf Hf Hf O Hf O Hf O Hf O Hf O O Hf O O Hf O Hf O O O O O O Hf Hf Hf Hf O O O O Hf O O O O O O O O O Hf O O O O O Al O Al Al Gd O O O Al O O O Al O O Al Gd", "tags": "11010110011110111000000011111010111100011100100100101001100110111001000112222112122212121111211211121212221122211211221112111221122222221111221211111111111111111111", "positions_angstrom": [[1.854, 5.24, 13.551], [8.443, 2.441, 13.223], [9.562, 9.841, 6.679], [9.894, 4.298, 11.673], [8.583, 8.67, 6.071], [1.219, 1.394, 12.021], [2.441, 9.902, 13.256], [3.155, 3.699, 8.234], [9.185, 4.072, 5.974], [3.959, 5.804, 11.617], [5.051, 9.646, 12.036], [2.585, 10.235, 10.527], [8.022, 7.74, 9.728], [2.905, 9.26, 7.967], [4.318, 8.354, 9.857], [5.69, 3.306, 10.08], [2.846, 8.965, 9.549], [1.441, 1.63, 7.67], [7.373, 2.01, 6.154], [2.531, 6.176, 7.684], [7.741, 3.559, 6.605], [5.068, 5.57, 7.964], [2.299, 7.861, 5.744], [6.284, 1.317, 8.425], [1.697, 10.354, 11.902], [1.42, 3.058, 10.018], [9.446, 8.505, 9.756], [3.549, 2.427, 11.412], [7.914, 0.055, 12.304], [8.574, 0.166, 7.696], [7.832, 9.628, 13.661], [7.752, 3.458, 8.261], [5.366, 8.414, 11.098], [6.918, 2.54, 9.328], [5.021, 3.046, 11.546], [7.618, 1.627, 12.101], [7.122, 0.737, 7.169], [2.515, 6.272, 6.066], [0.587, 4.054, 7.69], [0.398, 9.41, 11.724], [6.029, 2.099, 12.398], [3.536, 5.514, 10.105], [2.121, 0.061, 5.766], [1.067, 1.28, 6.101], [9.175, 5.693, 11.342], [4.037, 5.784, 5.59], [10.129, 0.573, 5.766], [1.602, 7.957, 9.888], [3.575, 5.255, 8.518], [0.416, 9.106, 7.191], [4.788, 4.526, 12.267], [7.108, 8.424, 6.77], [2.615, 6.196, 12.444], [5.492, 5.781, 6.404], [1.964, 9.177, 6.641], [8.098, 5.584, 12.581], [6.923, 8.34, 10.733], [1.657, 3.068, 8.406], [7.347, 8.009, 8.33], [1.947, 2.735, 11.523], [8.327, 6.154, 10.022], [6.373, 9.893, 6.611], [5.106, 6.932, 11.823], [1.81, 3.799, 12.777], [0.212, 8.173, 10.714], [0.985, 2.749, 5.392], [1.237, 5.369, 5.518], [7.874, 2.011, 10.533], [6.233, 7.219, 6.138], [6.572, 4.59, 6.077], [0.334, 4.105, 6.089], [10.317, 6.845, 11.537], [1.803, 4.052, 16.738], [2.494, 8.34, 21.446], [0.731, 3.407, 23.261], [4.243, 7.227, 21.732], [5.989, 5.82, 21.247], [9.844, 0.764, 16.97], [3.747, 8.843, 16.775], [7.747, 0.6, 23.198], [1.848, 8.7, 17.807], [4.239, 3.411, 23.259], [0.738, 0.598, 23.204], [4.237, 1.976, 21.734], [7.767, 1.861, 19.653], [0.743, 7.224, 21.739], [9.23, 4.554, 19.326], [7.735, 3.41, 23.257], [9.674, 2.954, 18.195], [1.386, 9.389, 15.885], [0.804, 1.811, 19.684], [10.435, 7.597, 17.288], [9.485, 4.56, 22.834], [4.223, 2.047, 19.619], [6.101, 2.617, 18.802], [2.481, 0.563, 21.249], [9.504, 0.907, 18.997], [4.91, 4.372, 18.226], [0.653, 2.354, 16.666], [2.485, 4.559, 22.834], [0.465, 5.651, 16.824], [5.987, 3.091, 21.439], [9.52, 8.171, 19.023], [4.236, 5.851, 23.2], [0.733, 1.973, 21.732], [4.249, 8.659, 23.261], [5.9, 6.154, 19.055], [0.596, 9.861, 18.838], [5.988, 4.561, 22.828], [7.743, 8.66, 23.259], [5.994, 8.343, 21.437], [3.735, 7.259, 15.641], [5.575, 0.593, 17.751], [9.486, 5.82, 21.253], [3.837, 4.381, 16.497], [2.29, 1.364, 17.293], [9.496, 9.812, 22.83], [9.496, 8.341, 21.445], [1.039, 7.49, 19.653], [2.351, 6.615, 17.403], [5.852, 7.944, 18.25], [0.748, 8.656, 23.266], [4.0, 6.616, 19.614], [2.594, 0.964, 19.185], [9.233, 4.19, 13.646], [7.738, 1.976, 21.728], [5.996, 9.809, 22.829], [0.717, 5.17, 18.851], [8.001, 6.932, 19.592], [5.99, 0.567, 21.247], [7.734, 5.852, 23.206], [7.743, 7.226, 21.733], [4.24, 0.6, 23.202], [2.484, 3.088, 21.449], [9.492, 0.566, 21.242], [2.479, 5.815, 21.251], [9.031, 5.311, 17.424], [7.051, 2.848, 17.003], [3.362, 9.628, 18.986], [0.407, 5.514, 14.251], [0.737, 5.848, 23.211], [2.494, 9.809, 22.834], [7.568, 8.072, 13.483], [9.485, 3.094, 21.44], [4.727, 8.017, 14.213], [9.843, 3.568, 15.616], [5.108, 5.986, 16.044], [2.24, 6.143, 19.389], [0.939, 1.199, 14.984], [10.36, 10.334, 15.58], [8.281, 3.978, 16.444], [6.475, 6.342, 13.878], [7.728, 4.783, 14.962], [8.469, 9.716, 18.825], [4.069, 0.318, 14.896], [4.843, 9.721, 13.742], [7.239, 4.416, 19.256], [6.472, 10.229, 14.377], [2.857, 5.514, 14.843], [2.358, 10.617, 14.884], [9.106, 9.863, 14.592], [4.471, 3.005, 15.471], [4.925, 9.425, 18.04], [5.87, 1.381, 15.708]]}, "run_times": ["melt and quench of 2 cells with the learned potential PET-MAD, 64 runs (164 atoms): 2,095 to 5,584 s each on 4 vCPUs (AMD EPYC, Intel Xeon).", "r²SCAN relaxation in VASP, 128 runs (164 atoms): 663 to 18,390 s each on 16 vCPUs (AMD EPYC, Intel Xeon).", "HSE06 single point in VASP, 4 runs (164 atoms): 1,049 to 1,639 s each on 16 vCPUs (AMD EPYC, Intel Xeon)."]}